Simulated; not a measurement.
{"formula": "Rb3TlTh2Se6", "space_group": "C2/m", "property": "electric field gradients and quadrupole couplings", "method": {"name": "r²SCAN+rVV10", "program": "dft", "known_error": "In our tests on 74 crystals, 83 quadrupole couplings of various elements lay typically 10% from the measured ones, and within 25% four times in five, though small ones can be far off."}, "notes": ["The gradients are for atoms at rest. Vzz is the tensor's principal value of largest size. A coupling is the size of eQVzz/h, for the isotope's tabulated quadrupole moment Q (Stone, IAEA, INDC(NDS)-0833, 2021). A site's number counts its element's sites in the structure's order.", "Spin–orbit coupling is left out, which can move the gradients at and beside Tl and Th. In our tests it moved some heavy elements' by next to nothing, and Bi's in Bi₂Se₃ by over half.", "We haven't compared a gradient at Tl and Th with measurement, so the known error doesn't cover it.", "The remaining notes are on the crystal's structure and ground state.", "The gap in r²SCAN+rVV10 is typically 20 to 30% too narrow, by our tests."], "caution": "Some of these results are doubtful; see the notes after them.", "values": {"sites": {"Rb1": {"Vzz_1e21_V_per_m2": 6.17, "asymmetry": 0.75, "Vzz_axis": "at 80° to its shortest bond (to Se)", "isotope": "87Rb", "quadrupole_coupling_size_MHz": 19.9, "highest_NQR_line_MHz": 10.9}, "Rb2": {"Vzz_1e21_V_per_m2": 3.72, "asymmetry": 0.86, "Vzz_axis": "along b", "isotope": "87Rb", "quadrupole_coupling_size_MHz": 12.0, "highest_NQR_line_MHz": 6.71}, "Tl": {"Vzz_1e21_V_per_m2": 11.7, "asymmetry": 0.35}, "Th": {"Vzz_1e21_V_per_m2": 14.4, "asymmetry": 0.55, "isotope": "229Th", "quadrupole_coupling_size_MHz": 1084, "highest_NQR_line_MHz": 309}, "Se1": {"Vzz_1e21_V_per_m2": 1.93, "asymmetry": 0.79}, "Se2": {"Vzz_1e21_V_per_m2": -2.3, "asymmetry": 0.04}, "Se3": {"Vzz_1e21_V_per_m2": -6.19, "asymmetry": 0.66}}}, "structure": {"cell": {"a": 20.11, "b": 4.393, "c": 9.498, "beta": 105.13}, "sites": [["Rb", "2a", 0, 0, 0], ["Rb", "4i", 0.3481, 0, 0.6643], ["Tl", "2c", 0, 0, 0.5], ["Th", "4i", 0.3339, 0, 0.1697], ["Se", "4i", 0.1741, 0, 0.6325], ["Se", "4i", 0.1783, 0, 0.0524], ["Se", "4i", 0.4753, 0, 0.2418]], "relaxed_in": "r²SCAN+rVV10", "starting_structure": "a calculated one from the Alexandria database"}, "ground_state": {"method": "r²SCAN+rVV10", "program": "dft", "energy_above_hull_meV_per_atom": 24, "magnetic_order": "none"}, "notes_on_the_results": {"notes": ["Where the asymmetry is near 1, Vzz's sign and axis say little."]}, "run_times": {"this_property": ["r²SCAN+rVV10 single point with electric field gradients (12 atoms, 108 k-points): 21 s on 16 vCPUs (Intel Xeon)."]}}